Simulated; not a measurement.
{"material": "amorphous Zr₀.₆Si₀.₄O₂ on monolayer WSe₂", "family": "amorphous insulators on monolayer channels", "design": {"channel": "WSe2", "host": "Zr", "guest": "Si", "share": 0.4, "nitrogen": 0}, "what": "one periodic stack of amorphous Zr₀.₆Si₀.₄O₂ and monolayer WSe₂, with two interfaces", "formula": "W12Zr25H8O88Se24Si17", "method": "A stack is periodic, with one perfect trigonal prismatic sheet of 12 formula units between the two faces of a film of the insulator. The film was melted and quenched alone by the learned potential PET-MAD, with every mass set to 25 u, and four hydrogens on each face, which extra anions balance (two H₂O in an oxide). Restraints kept it within 21 Å, the anions apart, and each hydrogen on an anion near its face. That potential, with D3's dispersion, laid the sheet on the film and set the stack's height. Then r²SCAN+rVV10 relaxed its atoms for up to about eight steps at Γ, and r²SCAN at one other k-point lined up the sheet and the film's middle by the potentials at their atoms. The insulator's edges are medians over 6 cells of the glass alone, which PET-MAD quenched and r²SCAN relaxed. They are from PBE0 with 1/ε∞ of exact exchange, in one snapshot of PET-MAD's zero-point and 300 K vibrations. The sheet is cut from the 2H crystal, as r²SCAN+rVV10 relaxes that. Its edges are the free sheet's in HSE06, each moved as spin–orbit coupling moves r²SCAN's. The code is our DFT code, but for the crystal, the spin–orbit shifts and the glass's ε∞, which are VASP's.", "check_against_measurements": {"summary": "This method failed its check, against 20 barriers for holes by photoemission on MoS₂ and WS₂ of one or more layers. A change of insulator was 1.31 eV off (root mean square), where 0.5 was allowed and predicting no change gives 1.28. The values were 1.0 eV off, and the worst, one each of TiO₂ and ZnO, 2.5 eV. Three changes of channel on silica were 0.95 eV off, against 0.57. Six conduction edges by internal photoemission were from 0.4 eV too low to 1.4 eV too high. These figures are from before hydrogen was tethered to the anions in the melt. The channel's gap, which the barrier for electrons subtracts, is unchecked, as are the density, the permittivity and the bonds.", "properties": {}}, "caveats": ["The barriers rest on the dipoles of the film's faces, which the potential and the assumed amount of hydrogen set, and the standard errors leave that out. The potential feels no long-range field, and nothing keeps a film unpolarised. So a stack's barriers are for the film's middle, between faces whose own can differ by 2 eV. An insulator that is grown on a sheet may meet it quite differently, and its screening of the sheet's gap isn't included.", "A stack has a gap if r²SCAN gives it over 0.3 eV at its one k-point. The others are averaged in, and the mean is unsound if they are the majority.", "By our own rule, a cell is partly crystallised if its cations' strongest Bragg peak is over half a perfect crystal's. Glassy ones have 0.15 to 0.4 of it, and some lie between.", "The hybrid's gaps of these glasses can miss those of real films by about 2 eV either way. Silica's is 9.9 eV against a measured 8.9 (Afanas'ev and Stesmans, 2000).", "The quick quench leaves defects in some films, such as molecules of water, or silicon with under four anions."], "this_stack": {"electron_barrier_ev": 1.384, "hole_barrier_ev": 3.578, "r2scan_gap_at_one_k_point_ev": 2.275}, "mean_of_all_stacks": {"electron_barrier_ev": 1.179, "hole_barrier_ev": 3.785, "percent_with_a_gap": 100.0}, "partly_crystallised": false, "strongest_bragg_peak_of_the_cations": 0.259, "closest_pair_across_without_hydrogen": {"atoms": "Se–O", "angstrom": 2.88}, "hydrogens_on_no_anion": 0, "oxygens_with_two_or_more_hydrogens": 0, "silicons_with_under_four_anions": 0, "quench_ps": 13.8, "structure_from_learned_potential": {"lattice_angstrom": [[11.424, 0.0, 0.0], [-5.712, 9.894, 0.0], [0.0, 0.0, 25.623]], "sites_fractional": [["W", 0.1304, 0.643, 0.0548], ["Se", 0.7986, 0.3107, 0.9902], ["Se", 0.7975, 0.3107, 0.1199], ["W", 0.2982, 0.9778, 0.0554], ["Se", 0.9641, 0.6444, 0.9904], ["Se", 0.9645, 0.6425, 0.1204], ["W", 0.1313, 0.1443, 0.0557], ["Se", 0.7958, 0.8082, 0.9925], ["Se", 0.7965, 0.8101, 0.1214], ["W", 0.2978, 0.4771, 0.0552], ["Se", 0.9645, 0.143, 0.9908], ["Se", 0.9646, 0.1447, 0.12], ["W", 0.4643, 0.8105, 0.0548], ["Se", 0.1308, 0.4762, 0.9903], ["Se", 0.1316, 0.4778, 0.1202], ["W", 0.4646, 0.3104, 0.0552], ["Se", 0.1287, 0.9749, 0.9921], ["Se", 0.1314, 0.9774, 0.1207], ["W", 0.6299, 0.6425, 0.0561], ["Se", 0.2972, 0.3098, 0.9906], ["Se", 0.2986, 0.3112, 0.1202], ["W", 0.7976, 0.9769, 0.0559], ["Se", 0.4648, 0.6434, 0.9904], ["Se", 0.4633, 0.6443, 0.12], ["W", 0.6314, 0.1441, 0.0551], ["Se", 0.2974, 0.8109, 0.9901], ["Se", 0.2972, 0.8106, 0.1189], ["W", 0.7978, 0.477, 0.0551], ["Se", 0.4644, 0.1438, 0.9902], ["Se", 0.4651, 0.1442, 0.1201], ["W", 0.9627, 0.8087, 0.0565], ["Se", 0.631, 0.4775, 0.9899], ["Se", 0.6311, 0.4759, 0.1205], ["W", 0.9647, 0.3107, 0.0553], ["Se", 0.6324, 0.9772, 0.9903], ["Se", 0.6299, 0.9769, 0.12], ["O", 0.8276, 0.8648, 0.6398], ["Si", 0.6146, 0.6287, 0.7158], ["O", 0.7321, 0.6855, 0.8697], ["O", 0.0067, 0.9896, 0.5487], ["Si", 0.9145, 0.8818, 0.4025], ["O", 0.7547, 0.9046, 0.8248], ["Zr", 0.8572, 0.4823, 0.6792], ["O", 0.9706, 0.5801, 0.333], ["O", 0.4439, 0.7498, 0.3241], ["O", 0.0699, 0.4534, 0.8102], ["O", 0.6234, 0.6434, 0.3538], ["O", 0.3812, 0.2517, 0.6732], ["O", 0.8235, 0.2561, 0.8106], ["O", 0.9517, 0.6961, 0.6385], ["Si", 0.1943, 0.4552, 0.4056], ["Si", 0.0945, 0.4595, 0.5119], ["Si", 0.9604, 0.8347, 0.5213], ["O", 0.7426, 0.4347, 0.8458], ["Zr", 0.6414, 0.2409, 0.7951], ["O", 0.9493, 0.8449, 0.8101], ["O", 0.2756, 0.1216, 0.5284], ["O", 0.2438, 0.6281, 0.8809], ["O", 0.5938, 0.9658, 0.6148], ["O", 0.7095, 0.8917, 0.2701], ["O", 0.9522, 0.087, 0.2415], ["Si", 0.4827, 0.9994, 0.5907], ["Si", 0.8389, 0.8402, 0.8509], ["O", 0.7491, 0.1428, 0.2379], ["O", 0.3975, 0.4383, 0.8532], ["O", 0.7232, 0.6147, 0.2668], ["Zr", 0.618, 0.2383, 0.3929], ["O", 0.9275, 0.9366, 0.8999], ["Zr", 0.2561, 0.8162, 0.5148], ["O", 0.1957, 0.667, 0.6688], ["Zr", 0.6037, 0.5004, 0.842], ["O", 0.17, 0.9971, 0.6214], ["Zr", 0.2829, 0.526, 0.8241], ["O", 0.7342, 0.3196, 0.3169], ["O", 0.2901, 0.5466, 0.7465], ["Zr", 0.6061, 0.6943, 0.2836], ["Si", 0.6566, 0.8352, 0.457], ["O", 0.7735, 0.1887, 0.527], ["O", 0.1775, 0.5862, 0.3914], ["O", 0.9675, 0.3714, 0.7114], ["O", 0.0585, 0.3441, 0.5558], ["Zr", 0.4718, 0.2223, 0.5058], ["Zr", 0.039, 0.3362, 0.6374], ["O", 0.758, 0.6485, 0.6942], ["Si", 0.1646, 0.0856, 0.5725], ["O", 0.0142, 0.887, 0.7046], ["Zr", 0.1658, 0.8103, 0.6443], ["O", 0.8344, 0.1433, 0.3205], ["O", 0.1781, 0.6194, 0.5275], ["O", 0.6119, 0.7722, 0.7146], ["O", 0.514, 0.3719, 0.5709], ["O", 0.4896, 0.2802, 0.8197], ["O", 0.8854, 0.7539, 0.3676], ["Zr", 0.3539, 0.6493, 0.6864], ["O", 0.1843, 0.5743, 0.2913], ["O", 0.2086, 0.0953, 0.765], ["O", 0.0536, 0.687, 0.8396], ["O", 0.5423, 0.0268, 0.7957], ["O", 0.0704, 0.2057, 0.7019], ["O", 0.7862, 0.219, 0.4213], ["O", 0.2336, 0.7968, 0.3355], ["O", 0.7807, 0.0579, 0.7307], ["O", 0.4884, 0.5854, 0.5762], ["O", 0.2896, 0.913, 0.7983], ["O", 0.8877, 0.1317, 0.6189], ["Zr", 0.7438, 0.9773, 0.6623], ["Zr", 0.5162, 0.5096, 0.4102], ["O", 0.4404, 0.8574, 0.7235], ["O", 0.9514, 0.4268, 0.4839], ["O", 0.2615, 0.9277, 0.7061], ["Si", 0.8058, 0.0493, 0.2653], ["O", 0.4987, 0.1372, 0.7257], ["Zr", 0.9788, 0.2594, 0.7677], ["Zr", 0.4105, 0.8693, 0.3822], ["Zr", 0.9246, 0.4987, 0.8042], ["O", 0.9334, 0.4308, 0.6222], ["Zr", 0.0944, 0.8312, 0.775], ["O", 0.2915, 0.8537, 0.4429], ["Si", 0.8047, 0.2918, 0.4799], ["O", 0.4687, 0.0305, 0.5292], ["O", 0.2477, 0.4689, 0.6397], ["O", 0.6336, 0.4305, 0.3781], ["O", 0.005, 0.0266, 0.3746], ["Zr", 0.9305, 0.1475, 0.3973], ["Zr", 0.5958, 0.8782, 0.7841], ["O", 0.7257, 0.9138, 0.5108], ["O", 0.2108, 0.0998, 0.8834], ["O", 0.1577, 0.2941, 0.8081], ["O", 0.4467, 0.1819, 0.4314], ["Zr", 0.2876, 0.2286, 0.8244], ["Zr", 0.6127, 0.5639, 0.5337], ["Zr", 0.7876, 0.5761, 0.3326], ["O", 0.0746, 0.3261, 0.3763], ["O", 0.7615, 0.3958, 0.7491], ["O", 0.4613, 0.7145, 0.818], ["Si", 0.8876, 0.7804, 0.6676], ["O", 0.6082, 0.6721, 0.4638], ["O", 0.9542, 0.3756, 0.2587], ["Zr", 0.1694, 0.1057, 0.6908], ["O", 0.9841, 0.6347, 0.7418], ["Zr", 0.3855, 0.4072, 0.6185], ["O", 0.0891, 0.8168, 0.5375], ["O", 0.481, 0.1194, 0.6231], ["O", 0.6005, 0.5631, 0.7722], ["O", 0.4857, 0.5364, 0.6793], ["O", 0.343, 0.7863, 0.2327], ["O", 0.8161, 0.7097, 0.5387], ["O", 0.1885, 0.4418, 0.4681], ["O", 0.6797, 0.3205, 0.4756], ["O", 0.5312, 0.8435, 0.4342], ["Si", 0.5105, 0.2233, 0.6707], ["Zr", 0.8748, 0.0939, 0.5375], ["Si", 0.3507, 0.6815, 0.2732], ["O", 0.5056, 0.4183, 0.4776], ["O", 0.6538, 0.3568, 0.6614], ["O", 0.3307, 0.8607, 0.5954], ["Si", 0.8102, 0.2581, 0.2858], ["O", 0.5277, 0.0552, 0.3608], ["O", 0.3378, 0.4726, 0.3873], ["Si", 0.3996, 0.9662, 0.7496], ["O", 0.9651, 0.8621, 0.4592], ["O", 0.189, 0.2206, 0.6044], ["O", 0.9695, 0.1544, 0.4708], ["O", 0.7785, 0.8999, 0.4124], ["O", 0.4216, 0.6039, 0.2474], ["Si", 0.1279, 0.6404, 0.3421], ["H", 0.9981, 0.0461, 0.2583], ["H", 0.966, 0.3407, 0.2259], ["H", 0.3079, 0.8391, 0.2485], ["H", 0.1076, 0.4933, 0.2742], ["H", 0.3256, 0.713, 0.8862], ["H", 0.2476, 0.0425, 0.8918], ["H", 0.0233, 0.9936, 0.8924], ["H", 0.1298, 0.6827, 0.8559]]}, "structure_after_r2scan": {"lattice_angstrom": [[11.424, 0.0, 0.0], [-5.712, 9.894, 0.0], [0.0, 0.0, 25.623]], "sites_fractional": [["W", 0.0746, 0.6506, 0.0577], ["Se", 0.7421, 0.317, 0.9923], ["Se", 0.7424, 0.3177, 0.1232], ["W", 0.2432, 0.9842, 0.0591], ["Se", 0.9086, 0.6518, 0.9926], ["Se", 0.9082, 0.6492, 0.1235], ["W", 0.0757, 0.1515, 0.0585], ["Se", 0.7414, 0.8165, 0.9937], ["Se", 0.7406, 0.8169, 0.1243], ["W", 0.2421, 0.4838, 0.0576], ["Se", 0.9088, 0.15, 0.9927], ["Se", 0.9082, 0.1515, 0.1227], ["W", 0.4084, 0.8172, 0.0579], ["Se", 0.0748, 0.4837, 0.9925], ["Se", 0.0753, 0.4839, 0.1228], ["W", 0.408, 0.3169, 0.0579], ["Se", 0.0761, 0.9834, 0.9955], ["Se", 0.0755, 0.9843, 0.1241], ["W", 0.575, 0.6506, 0.0585], ["Se", 0.2412, 0.3168, 0.9925], ["Se", 0.2426, 0.3182, 0.1234], ["W", 0.7417, 0.9836, 0.0582], ["Se", 0.4096, 0.6506, 0.9929], ["Se", 0.4077, 0.6507, 0.1228], ["W", 0.5762, 0.151, 0.0581], ["Se", 0.2417, 0.8181, 0.9926], ["Se", 0.2413, 0.8163, 0.123], ["W", 0.7427, 0.4838, 0.0577], ["Se", 0.409, 0.15, 0.9932], ["Se", 0.4101, 0.1518, 0.1235], ["W", 0.9076, 0.8163, 0.059], ["Se", 0.5754, 0.4841, 0.9928], ["Se", 0.5753, 0.4829, 0.123], ["W", 0.9081, 0.3171, 0.0577], ["Se", 0.5759, 0.984, 0.9928], ["Se", 0.5747, 0.9835, 0.1233], ["O", 0.8452, 0.8656, 0.6405], ["Si", 0.6268, 0.6243, 0.7154], ["O", 0.735, 0.6747, 0.8687], ["O", 0.0213, 0.9859, 0.547], ["Si", 0.9297, 0.8811, 0.4021], ["O", 0.7628, 0.8944, 0.8215], ["Zr", 0.8679, 0.4813, 0.6796], ["O", 0.9917, 0.5833, 0.3325], ["O", 0.4625, 0.7547, 0.3224], ["O", 0.0822, 0.4472, 0.8087], ["O", 0.6403, 0.6422, 0.3513], ["O", 0.392, 0.2478, 0.6722], ["O", 0.8365, 0.2543, 0.8097], ["O", 0.9679, 0.6968, 0.639], ["Si", 0.2152, 0.4611, 0.4056], ["Si", 0.1157, 0.469, 0.5113], ["Si", 0.9722, 0.8295, 0.521], ["O", 0.7484, 0.4249, 0.8443], ["Zr", 0.6516, 0.2361, 0.7951], ["O", 0.9585, 0.8364, 0.8123], ["O", 0.2907, 0.101, 0.5271], ["O", 0.2459, 0.6109, 0.8825], ["O", 0.6113, 0.9667, 0.6145], ["O", 0.7351, 0.8972, 0.2722], ["O", 0.9728, 0.0923, 0.2389], ["Si", 0.5014, 0.0013, 0.5901], ["Si", 0.8429, 0.8295, 0.8509], ["O", 0.766, 0.1447, 0.2389], ["O", 0.4036, 0.4275, 0.8532], ["O", 0.7461, 0.617, 0.2654], ["Zr", 0.6399, 0.2408, 0.3926], ["O", 0.9207, 0.9245, 0.9011], ["Zr", 0.2753, 0.8273, 0.513], ["O", 0.2111, 0.6634, 0.6663], ["Zr", 0.6086, 0.4909, 0.8417], ["O", 0.1788, 0.9937, 0.6219], ["Zr", 0.2891, 0.5156, 0.8248], ["O", 0.7569, 0.3237, 0.3175], ["O", 0.3065, 0.5451, 0.7467], ["Zr", 0.6292, 0.6973, 0.2811], ["Si", 0.6715, 0.8327, 0.4557], ["O", 0.796, 0.1922, 0.5273], ["O", 0.1998, 0.5927, 0.3907], ["O", 0.9822, 0.3698, 0.7109], ["O", 0.082, 0.3592, 0.5568], ["Zr", 0.4887, 0.2204, 0.5049], ["Zr", 0.0505, 0.3371, 0.6367], ["O", 0.7724, 0.6471, 0.6947], ["Si", 0.1805, 0.0792, 0.5706], ["O", 0.0262, 0.8831, 0.707], ["Zr", 0.1825, 0.8074, 0.6433], ["O", 0.8636, 0.1525, 0.3193], ["O", 0.1998, 0.6301, 0.5248], ["O", 0.6248, 0.7684, 0.7156], ["O", 0.5278, 0.3674, 0.5688], ["O", 0.4948, 0.2699, 0.8195], ["O", 0.9023, 0.7559, 0.3657], ["Zr", 0.3696, 0.6448, 0.6862], ["O", 0.2052, 0.5775, 0.2904], ["O", 0.2167, 0.083, 0.7666], ["O", 0.0632, 0.6776, 0.8398], ["O", 0.5528, 0.0217, 0.7944], ["O", 0.0875, 0.2019, 0.6997], ["O", 0.8078, 0.2214, 0.4217], ["O", 0.2536, 0.8016, 0.3343], ["O", 0.8043, 0.0641, 0.7297], ["O", 0.4945, 0.5767, 0.5725], ["O", 0.3001, 0.902, 0.796], ["O", 0.9042, 0.1313, 0.6176], ["Zr", 0.7616, 0.9785, 0.6628], ["Zr", 0.5349, 0.5097, 0.4083], ["O", 0.4541, 0.8531, 0.7222], ["O", 0.9708, 0.4321, 0.4833], ["O", 0.2788, 0.9281, 0.7036], ["Si", 0.829, 0.0548, 0.2647], ["O", 0.5124, 0.1352, 0.7247], ["Zr", 0.9898, 0.2531, 0.7664], ["Zr", 0.4297, 0.8725, 0.3808], ["Zr", 0.9341, 0.4896, 0.8041], ["O", 0.9404, 0.4266, 0.6222], ["Zr", 0.1039, 0.8243, 0.7769], ["O", 0.3115, 0.864, 0.4409], ["Si", 0.8253, 0.2946, 0.4801], ["O", 0.4937, 0.0342, 0.5283], ["O", 0.2608, 0.4626, 0.6409], ["O", 0.6545, 0.4324, 0.3778], ["O", 0.0247, 0.0285, 0.377], ["Zr", 0.952, 0.1511, 0.3972], ["Zr", 0.5989, 0.8666, 0.7856], ["O", 0.7386, 0.9111, 0.5099], ["O", 0.2079, 0.0903, 0.8851], ["O", 0.1671, 0.2852, 0.8063], ["O", 0.4672, 0.1829, 0.4303], ["Zr", 0.2942, 0.2179, 0.8269], ["Zr", 0.625, 0.559, 0.5325], ["Zr", 0.8075, 0.5767, 0.3313], ["O", 0.0944, 0.3311, 0.3772], ["O", 0.7725, 0.3894, 0.7483], ["O", 0.4675, 0.7071, 0.8202], ["Si", 0.9032, 0.7794, 0.6686], ["O", 0.6269, 0.6706, 0.4621], ["O", 0.9729, 0.383, 0.2568], ["Zr", 0.1828, 0.0994, 0.6928], ["O", 0.9944, 0.6294, 0.7421], ["Zr", 0.3945, 0.4021, 0.6165], ["O", 0.1004, 0.8114, 0.5369], ["O", 0.4977, 0.1209, 0.6221], ["O", 0.6058, 0.5525, 0.7708], ["O", 0.5022, 0.5375, 0.6762], ["O", 0.3637, 0.7843, 0.2287], ["O", 0.8279, 0.7068, 0.5395], ["O", 0.2095, 0.4484, 0.4682], ["O", 0.6979, 0.3202, 0.4757], ["O", 0.5449, 0.8398, 0.4335], ["Si", 0.523, 0.2225, 0.6703], ["Zr", 0.8885, 0.0886, 0.537], ["Si", 0.3717, 0.6841, 0.2713], ["O", 0.5212, 0.4162, 0.4755], ["O", 0.6639, 0.3587, 0.6615], ["O", 0.348, 0.8648, 0.5937], ["Si", 0.8323, 0.2632, 0.285], ["O", 0.5537, 0.0581, 0.3606], ["O", 0.3574, 0.4776, 0.3863], ["Si", 0.4121, 0.9619, 0.7481], ["O", 0.9744, 0.8541, 0.4588], ["O", 0.2097, 0.2216, 0.5962], ["O", 0.9872, 0.156, 0.4714], ["O", 0.794, 0.8997, 0.4115], ["O", 0.4442, 0.6065, 0.2467], ["Si", 0.1493, 0.6449, 0.341], ["H", 0.9898, 0.0195, 0.2313], ["H", 0.9813, 0.3596, 0.2212], ["H", 0.3253, 0.8375, 0.2409], ["H", 0.1276, 0.4988, 0.2723], ["H", 0.3278, 0.6921, 0.8925], ["H", 0.2473, 0.0463, 0.9049], ["H", 0.017, 0.9831, 0.8946], ["H", 0.1378, 0.6732, 0.8575]]}, "definitions": "The barrier for holes is the channel's valence edge less the insulator's, and that for electrons is the insulator's conduction edge less the channel's. By our own rule, the glass's valence edge passes over one filled level for every 20 anions, which in oxides usually puts it 0.2 to 0.7 eV under the highest, and with nitrogen can put it further. Its conduction edge passes over up to as many empty levels that are spread over fewer than ten atoms.", "run_times": ["r²SCAN and HSE06 on the channel in our DFT code, 2 runs (3 to 12 atoms): 24 to 45 s each on 16 vCPUs (AMD EPYC, Intel Xeon).", "melt, quench and vibrations of the glass with PET-MAD, 6 runs (105 atoms): 1,181 to 1,304 s each on 4 vCPUs (Intel Xeon).", "r²SCAN relaxation of the glass in our DFT code, 6 runs (105 atoms): 92 to 478 s each on 16 vCPUs (AMD EPYC, Intel Xeon).", "levels of the glass in our DFT code, once with HSE06 and twice with dielectric-dependent PBE0, 6 runs (105 atoms): 206 to 408 s each on 16 vCPUs (AMD EPYC, Intel Xeon).", "melt and quench of the film with PET-MAD, 16 runs (138 atoms): 1,453 to 2,209 s each on 4 vCPUs (AMD EPYC, Intel Xeon).", "relaxation of the sheet on the film with PET-MAD and D3, 16 runs (174 atoms): 451 to 683 s each on 4 vCPUs (AMD EPYC).", "r²SCAN+rVV10 relaxation of the stack in our DFT code, 16 runs (174 atoms): 61 to 238 s each on 16 vCPUs (AMD EPYC, Intel Xeon)."]}